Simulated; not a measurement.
{"formula": "SrYb(OH)2Cl2", "space_group": "P3m1", "property": "band gap", "method": {"name": "HSE06, without phonons or spin–orbit coupling, but for the values that name the coupling", "program": "dft", "known_error": "In our tests on two compounds of divalent ytterbium, HSE06's gap without spin–orbit coupling was 0.3 and 0.85 eV narrower than the measured one."}, "notes": ["The change that spin–orbit coupling makes to the gap is from HSE06 made self-consistent with it.", "HSE06 puts ytterbium's filled 4f levels too high, so a gap that starts from them is too narrow, and far too narrow with the coupling.", "The remaining notes are on the crystal's structure and ground state.", "r²SCAN binds trivalent Yb too weakly, by about 0.6 eV for each Yb atom beyond its usual error, and divalent YbCl₂ by 0.4, in our tests against measurement.", "r²SCAN puts ytterbium's filled 4f states too high, so the real gap may be much wider than r²SCAN's."], "values": {"band_gap_eV": 2.24, "gap_type": "indirect", "valence_top_at": "H", "conduction_bottom_at": "Γ", "least_direct_gap_eV": 2.3, "least_direct_gap_at": "Γ", "band_gap_with_spin_orbit_eV": 1.61, "least_direct_gap_with_spin_orbit_eV": 1.69}, "structure": {"cell": {"a": 4.019, "c": 9.811}, "sites": [["Sr", "1a", 0, 0, 0], ["Yb", "1b", "1/3", "2/3", 0.4985], ["O", "1c", "2/3", "1/3", 0.4384], ["O", "1c", "2/3", "1/3", 0.9269], ["H", "1c", "2/3", "1/3", 0.3399], ["H", "1c", "2/3", "1/3", 0.8285], ["Cl", "1a", 0, 0, 0.6783], ["Cl", "1b", "1/3", "2/3", 0.1963]], "relaxed_in": "r²SCAN", "starting_structure": "a calculated one from the Open Quantum Materials Database"}, "ground_state": {"method": "r²SCAN", "program": "dft", "energy_above_hull_meV_per_atom": 72, "band_gap_eV": 0.26, "band_gap_with_spin_orbit_eV": 0.0, "magnetic_order": "none"}, "notes_on_the_results": {"notes": ["The remaining notes are on the crystal's structure and ground state.", "Spin–orbit coupling takes the ground state's density of states at the Fermi level from 0.00 to 3.24 per eV per atom."]}, "run_times": {"this_property": ["HSE06 single point with band energies (8 atoms, 144 k-points, bands at 3 k-points): 53 s on 16 vCPUs (Intel Xeon).", "HSE06+SOC single point with band energies (8 atoms, 144 k-points, bands at 1 k-point): 3.2 min on 16 vCPUs (Intel Xeon).", "Together these used 66 vCPU-minutes."]}}